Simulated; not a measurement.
{"property": "adsorption energy", "adsorbate": "AlMe2(OiPr)", "adsorbate_name": "isopropoxodimethylaluminium", "adsorbate_formula": "C5H13AlO", "surface": "bare TiN(100)", "series": ["Adsorption of compounds of Al on bare TiN(100), changing the ligands", "Adsorption of AlMe2(OiPr) on the metals, nitrides and oxides that meet in selective deposition, changing the surface"], "definition": "The energy of the slab with one adsorbate, less those of the relaxed clean slab and the free adsorbate, so that a negative one means binding. It has no zero-point, thermal or spin–orbit term.", "method": "Plane-wave PAW DFT, with a dipole correction and Gaussian smearing of 0.2 eV, extrapolated to none. r²SCAN+rVV10 relaxed the slabs at a cutoff of 570 eV with a shifted 2×2 mesh, and their energies are single points with a Γ-centred 3×3 mesh. rev-vdW-DF2 and vdW-DF2 each relaxed the lowest structure and its references again, with no search of its own (so a looser form may be lower in it) and with the slab scaled to its own lattice, at 510 eV (570 for vdW-DF2). The free adsorbate is in a box, at Γ with 0.01 eV of smearing, relaxed from a conformer that the learned potential OrbMol chose. The DFT code's cutoffs are the middle of a smooth edge, and its single points have its search for lower electronic states. The slab's runs have no spin.", "slab": "The slab was cut from the bulk crystal, with 4 atomic layers. The lowest 2 are held at the bulk's places. Its cell has 52 Ti and 52 N, and one adsorbate on one side, which is 0.86 per nm².", "search": "The learned potential PET-MAD with D3 and another learned potential proposed poses from 240 starts and 48 further moves. DFT took a few steps in 6 trials, and went on to relax 4. The search was for the whole molecule, and didn't look for its reactions, whose products may lie much lower. Starts were put in contact, so a barrier may lie between the gas and a structure here.", "known_errors": "Against 5 measured energies of small molecules on RuO₂, IrO₂ and TiN, r²SCAN+rVV10 failed our check. It missed them by 0.47 eV on average (41% of their mean), mostly binding too strongly. The other methods' errors in the energies were 31% in rev-vdW-DF2, 17% in vdW-DF2 and 36% in RPBE. None of those adsorbates had Al. Against the RPA on its own structures, on Cu, Ru, Mo and TiN, r²SCAN+rVV10 bound molecules more strongly by 0.42 eV on average (44%, in 38 cases), and atoms and radicals by 0.45 eV (12%, in 17). rev-vdW-DF2 did so by 21% and 13%. In 70 random cases, two searches that were at least as thorough as this one differed by over 0.05 eV in five (by up to 1.2 eV, or about 50%), and in a sixth only one of them found a minimum with the molecule whole. So a lower structure is missed in a few per cent or more. In 25 cases, 1.3 to 2 times the area moved the energy by 0.02 eV on average (1%), and 0.19 at most. On ten metallic faces two more held layers moved CO's and O's energies by 0.06 eV on average (2%), and by 0.13 at most. ", "notes": ["The energies count from a single molecule, but its vapour can be largely dimers or larger clusters, from which it would bind less strongly."], "adsorption_energy_eV": {"r²SCAN+rVV10": -2.89, "rev-vdW-DF2": -2.45, "vdW-DF2": -2.06}, "agreement": "The 3 functionals agree on the sign. They span 0.83 eV, or 29% of r²SCAN+rVV10's value.", "log10_of_the_desorption_rate_per_s": {"about": "Only an estimate, which takes the binding energy for the barrier. Its prefactor of 1e16 per second is assumed, and could be off by two or three powers of ten. Each 0.1 eV of error in the energy is about another, and r²SCAN+rVV10 mostly binds too strongly, so the true rate is probably higher, and may lie outside the range. A reaction may come first.", "150 °C": {"r²SCAN+rVV10": -18, "range_over_the_functionals": [-18, -9]}, "300 °C": {"r²SCAN+rVV10": -9, "range_over_the_functionals": [-9, -2]}}, "in_r²SCAN+rVV10": {"geometry": {"about": "A bond here is a distance within 0.4 Å of the sum of two covalent radii, or 0.3 Å with H.", "binding": "Its O is bonded to 1 Ti of the surface; its Al is bonded to 1 N of the surface.", "bonds_to_the_surface": {"adsorbate O (which had bonds to 1 C and 1 Al) to surface Ti (which had 5 N among its neighbours)": {"ang": [2.1], "bond_index_ICOBI": [0.35]}, "adsorbate Al (which had bonds to 2 C and 1 O) to surface N (which had bonds to 5 Ti)": {"ang": [1.92], "bond_index_ICOBI": [0.61]}}, "height_of_its_lowest_Al_over_the_outermost_N_and_Ti_ang": 2.08, "its_most_changed_bonds_free_and_adsorbed_ang": {"Al–O": [[1.698, 1.79]], "Al–C": [[1.94, 1.987], [1.949, 1.982]], "C–H": [[1.091, 1.102], [1.094, 1.102], [1.094, 1.099], [1.094, 1.098]]}, "largest_move_in_the_slab_but_for_H_ang": {"Ti": 0.15}, "shortest_distance_to_its_periodic_images_ang": 4.79}, "parts_of_the_energy_eV": {"straining_the_slab": 0.32, "straining_the_adsorbate": 0.91, "between_its_periodic_images_without_the_slab": -0.01, "joining_the_two_in_those_shapes": -4.11}, "rVV10's_term_within_the_whole_eV": -0.7, "bader_charges_e": {"net_on_the_adsorbate's_atoms": 0.01, "at_its_closest_bonds_before_and_after": {"adsorbate O (which had bonds to 1 C and 1 Al)": [-1.43, -1.4], "surface Ti (which had 5 N among its neighbours)": [1.84, 1.92], "adsorbate Al (which had bonds to 2 C and 1 O)": [2.4, 2.45], "surface N (which had bonds to 5 Ti)": [-1.78, -2.04]}}, "dipole_of_the_free_adsorbate_debye": 0.88, "work_function_clean_and_covered_eV": [2.78, 2.7], "d_band_centre_of_the_clean_site_from_the_fermi_level_eV": {"Ti": 0.83}, "other_relaxed_structures": [{"binding": "Its O is bonded to 1 Ti of the surface; its Al is bonded to 1 N of the surface.", "closest_bonds": ["adsorbate O (which had bonds to 1 C and 1 Al) to surface Ti (which had 5 N among its neighbours), 2.10 Å", "adsorbate Al (which had bonds to 2 C and 1 O) to surface N (which had bonds to 5 Ti), 1.93 Å"], "energy_from_the_same_zero_eV": -2.82}, {"binding": "Its O is bonded to 1 Ti of the surface; its Al is bonded to 1 N of the surface; 1 of its C is bonded to 1 Ti of the surface.", "closest_bonds": ["adsorbate O (which had bonds to 1 C and 1 Al) to surface Ti (which had 5 N among its neighbours), 2.11 Å", "adsorbate Al (which had bonds to 2 C and 1 O) to surface N (which had bonds to 5 Ti), 1.93 Å"], "energy_from_the_same_zero_eV": -2.82}], "structure": {"about": "In Å, from the slab's nearest atom, with z along the outward normal.", "cell_ang": [[10.77, 0.0, 0.0], [0.0, 10.77, 0.0], [0.0, 0.0, 30.0]], "adsorbate": ["Al -0.20 -0.07 1.90", "C 0.72 -1.66 2.66", "H 1.79 -1.49 2.85", "H 0.67 -2.63 2.14", "H 0.25 -1.85 3.63", "C 0.14 1.71 2.71", "H 1.20 1.95 2.82", "H -0.30 1.70 3.72", "H -0.32 2.58 2.23", "C -3.37 -1.99 3.07", "C -2.80 -0.57 3.06", "C -3.89 0.49 3.10", "O -1.96 -0.39 1.93", "H -3.90 -2.18 4.01", "H -2.57 -2.72 2.96", "H -4.09 -2.11 2.26", "H -2.17 -0.45 3.96", "H -3.45 1.49 3.00", "H -4.59 0.33 2.27", "H -4.46 0.44 4.03"], "nearest_atoms_of_the_slab": ["N 0.00 0.00 0.00", "Ti -2.19 -0.43 -0.15", "Ti 0.42 -2.14 -0.22", "Ti -0.42 2.13 -0.23", "Ti -3.74 -2.92 -0.26", "N -4.18 -0.84 -0.12", "Ti -4.59 1.25 -0.26", "N 0.83 -4.15 -0.10", "N -0.84 4.14 -0.10", "N -2.51 1.67 -0.14", "N -1.67 -2.51 -0.14", "N 1.66 2.49 -0.13", "N 2.49 -1.66 -0.13", "N -5.81 -3.32 -0.11", "N -6.64 0.83 -0.10", "Ti 2.14 0.42 -0.27", "Ti -6.21 -1.25 -0.27", "Ti 2.90 -3.73 -0.26", "Ti 1.24 4.57 -0.26", "Ti -1.26 -4.58 -0.26", "Ti -2.92 3.73 -0.26", "N -3.33 -4.98 -0.11", "N -4.98 3.32 -0.11"]}}, "as_the_other_functionals_relaxed_it": {"rev-vdW-DF2": {"lattice_longer_by_percent": 0.1, "bond_from_its_O_to_Ti_ang": 2.11}, "vdW-DF2": {"lattice_longer_by_percent": 2.5, "bond_from_its_O_to_Ti_ang": 2.14}}, "orbital_levels_from_the_vacuum_eV": {"about": "An empty level within 1.2 eV of the vacuum is left out.", "r²SCAN+rVV10": {"free_adsorbate": {"highest_filled": -6.43}}}, "runs_below": "They are those on the slab with its adsorbate, and any that ran out of memory. The references' had like inputs, and are left out with their warnings. The first steps were stopped after six on purpose, which the DFT code can call a failure.", "run_times": ["run in the DFT code that needed more memory: 39 s on 8 vCPUs (AMD EPYC).", "relaxations with a learned potential, and not DFT (124 atoms): 42 s on one shared H100.", "search for poses with the learned potential PET-MAD-S 1.6.0 and D3 (124 atoms): 1,924 s on 16 vCPUs (AMD EPYC).", "r²SCAN+rVV10 first steps from several poses in the DFT code, 2 runs (124 atoms): 529 to 1,038 s each on 8 vCPUs (AMD EPYC).", "r²SCAN+rVV10 relaxation, 4 runs (124 atoms): 122 to 1,055 s each on 8 vCPUs (AMD EPYC, Intel Xeon).", "r²SCAN+rVV10 single point, 3 runs (124 atoms): 464 to 774 s each on 16 vCPUs (AMD EPYC, Intel Xeon).", "rev-vdW-DF2 relaxation (124 atoms): 566 s on 8 vCPUs (AMD EPYC).", "rev-vdW-DF2 single point (124 atoms): 77 s on 16 vCPUs (AMD EPYC).", "vdW-DF2 relaxation (124 atoms): 697 s on 8 vCPUs (AMD EPYC).", "vdW-DF2 single point (124 atoms): 111 s on 16 vCPUs (AMD EPYC)."]}